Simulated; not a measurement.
{"formula": "Ba3Sc2Ge4O14", "space_group": "C2", "property": "relaxed structure and formation energy", "method": {"name": "r²SCAN", "program": "dft", "known_error": "On oxides and halides in our tests, it missed measured formation enthalpies by 0.07 eV per atom and volumes by 1% on average. Its competing phases and elements may have used any of our builds. Put on one zero, their energies agreed within 0.13 meV per atom in nine of ten, but about one magnetic run in fifty ended in another state."}, "notes": ["A learned potential took the relaxation's first steps, and DFT finished it. No distortion of lower symmetry was looked for, except any that an order of spins or orbitals brings, so the crystal may be unstable against one.", "The hull is built from a list of measured and predicted phases of these elements, in the same method. Most of those were relaxed by a learned potential and then loosely by DFT, which in a few left the potential's cell as it was.", "In our tests the cohesive energies of 22 transition metals missed by 0.4 eV per atom on average, and a compound carries its elements' errors in proportion.", "A label such as Ba1 counts that element's sites, in the structure's order.", "The formation energy is relative to bcc Ba, hcp Sc (ferromagnetic in r²SCAN, unlike the real metal; the moments lower that metal by about 40 meV per Sc atom), diamond Ge and O₂ molecules.", "Our list of phases has no other structure of this formula, so none was compared.", "The gap in r²SCAN is typically 20 to 30% too narrow, by our tests."], "values": {"formation_energy_eV_per_atom": -2.716, "energy_above_hull_meV_per_atom": 1, "cohesive_energy_eV_per_atom": 5.74, "band_gap_eV": 3.67, "gap_is_direct": false, "least_direct_gap_eV": 3.7, "density_g_per_cm3": 4.94, "volume_Å3_per_atom": 14.87, "magnetic_order": "none", "dimensions_of_bonding": 3, "is_polar": true, "nearest_neighbours_Å": {"Ge–O": 1.71, "Sc–O": 1.99, "Ba–O": 2.5}, "neighbours": {"Ba1": "8 O (6 at 2.70 to 2.85 and 2 at 3.38 Å) [2 more O at 3.52 Å]", "Ba2": "8 O at 2.50 to 2.96 Å", "Sc1 and Sc2": "6 O at 1.99 to 2.32 Å [ScO₆ octahedron, uneven bonds, angles 79 to 103°]", "Ge1 and Ge2": "4 O at 1.71 to 1.81 Å [GeO₄ tetrahedron, angles 99 to 124°]", "O1": "1 Ge at 1.72 Å, 1 Sc at 2.16 Å (Ge–O–Sc 116°) and 1 Ba at 2.70 Å", "O2": "2 Sc at 1.99 Å (109° apart) and 1 Ba at 2.50 Å", "O3": "1 Ge at 1.74 Å, 1 Sc at 2.13 Å (Ge–O–Sc 132°) and 2 Ba at 2.71 and 2.94 Å", "O4": "1 Ge at 1.74 Å, 2 Sc at 2.23 and 2.32 Å and 1 Ba at 2.87 Å", "O5": "2 Ge at 1.80 and 1.81 Å (125° apart) and 2 Ba at 2.81 and 3.38 Å", "O6": "1 Ge at 1.71 Å and 3 Ba (1 at 2.71, 1 at 2.72 and 1 at 2.85 Å)", "O7": "2 Ge at 1.80 and 1.81 Å (130° apart) and 2 Ba at 2.81 and 2.96 Å"}, "shortest_distances_of_other_pairs_Å": {"Ge–Ge": 3.2, "Sc–Sc": 3.24, "Sc–Ge": 3.3, "Ba–Ge": 3.59, "Ba–Sc": 3.62}, "lowest_mixture_of_other_formulas": [{"formula": "BaGeO3", "space_group": "C2/c", "share_of_atoms": 0.543, "formation_energy_eV_per_atom": -2.502, "structure_is_from": "OQMD"}, {"formula": "BaSc2Ge3O10", "space_group": "P2_1/m", "share_of_atoms": 0.348, "formation_energy_eV_per_atom": -2.696, "structure_is_by_analogy": true}, {"formula": "Sc2O3", "space_group": "Ia-3", "share_of_atoms": 0.109, "formation_energy_eV_per_atom": -3.857, "structure_is_from": "the Materials Project"}], "energy_above_that_mixture_meV_per_atom": 1}, "structure": {"cell": {"a": 15.1, "b": 8.331, "c": 5.438, "beta": 91.66}, "sites": [["Ba", "2a", 0, 0, 0], ["Ba", "4c", 0.209, 0.6665, 0.9862], ["Sc", "2a", 0, 0.4537, 0], ["Sc", "2b", 0, 0.6641, 0.5], ["Ge", "4c", 0.1258, 0.3338, 0.4705], ["Ge", "4c", 0.1683, 0.9588, 0.5112], ["O", "4c", 0.0612, 0.2683, 0.224], ["O", "4c", 0.0673, 0.6162, 0.199], ["O", "4c", 0.0881, 0.8417, 0.6478], ["O", "4c", 0.0917, 0.4733, 0.687], ["O", "4c", 0.1575, 0.156, 0.6421], ["O", "4c", 0.1746, 0.9543, 0.1981], ["O", "4c", 0.2288, 0.3985, 0.3406]], "relaxed_in": "r²SCAN", "before_relaxation": {"source": "a guess, made by putting other elements into another crystal's structure, and relaxing or resizing it with learned potentials", "space_group": "C2", "cell": {"a": 15.073, "b": 8.34, "c": 5.444, "beta": 91.59}, "sites": [["Ba", "2a", 0, 0, 0], ["Ba", "4c", 0.2094, 0.6644, 0.9865], ["Sc", "2a", 0, 0.4519, 0], ["Sc", "2b", 0, 0.6621, 0.5], ["Ge", "4c", 0.1257, 0.3326, 0.469], ["Ge", "4c", 0.1678, 0.9568, 0.5113], ["O", "4c", 0.0617, 0.2658, 0.2217], ["O", "4c", 0.0677, 0.6126, 0.1999], ["O", "4c", 0.0876, 0.8397, 0.6485], ["O", "4c", 0.0917, 0.4715, 0.6865], ["O", "4c", 0.1573, 0.1543, 0.6408], ["O", "4c", 0.1743, 0.952, 0.1984], ["O", "4c", 0.2293, 0.3968, 0.3399]]}}, "notes_on_the_results": {"notes": ["Through its 8 O, Ba1 shares edges with 4 Ba, 1 Sc and 2 Ge, and corners with 2 Sc and 6 Ge. Through its 8 O, Ba2 shares edges with 4 Ba, 2 Sc and 2 Ge, and corners with 1 Sc and 6 Ge. Through its 6 O, Sc1 shares edges with 3 Ba and 2 Sc, and corners with 4 Ge. Through its 6 O, Sc2 shares edges with 2 Ba and 2 Sc, and corners with 4 Ba and 4 Ge. Through its 4 O, Ge1 shares corners with 6 Ba, 3 Sc and 2 Ge (Ge–O–Ge 125 to 130°). Through its 4 O, Ge2 shares edges with 3 Ba, and corners with 3 Ba, 1 Sc and 2 Ge (Ge–O–Ge 125 to 130°).", "The relaxed crystal is itself among the listed phases, one built by analogy with a form of Ba₃Fe₂Ge₄O₁₄.", "No moments survive from a start with parallel spins.", "The band gap is indirect, from a point near k = (0, 0.42, 0) to Γ. The least direct gap lies at Γ. Here k is in the reciprocal axes of the conventional cell."]}, "run_times": {"relaxation_and_ground_state": ["The learned potential PET-MAD, first guess at the structure, which DFT may not use (23 atoms): 21 s on 4 vCPUs (Intel Xeon).", "r²SCAN single point (23 atoms, 30 k-points, spin-polarised): 30 s on 4 vCPUs (AMD EPYC).", "r²SCAN single point (23 atoms, 120 k-points): 17 s on 16 vCPUs (AMD EPYC).", "r²SCAN relaxation (23 atoms, 30 k-points, 5 steps): 15 s on 16 vCPUs (AMD EPYC).", "r²SCAN single point with band energies, 2 runs (23 atoms, 30 k-points): 12 s (bands at 21 k-points) and 27 s (bands at 77 k-points) on 16 vCPUs (AMD EPYC).", "Together these used 22 vCPU-minutes."]}}